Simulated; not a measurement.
{"formula": "Ca3SiO", "space_group": "Imma", "property": "vacancy", "of": {"defect": "Ca vacancy", "site": ["Ca", "8g", 0.25, 0.5185, 0.25], "charge": 0}, "method": {"name": "r²SCAN supercell, relaxed in a fixed cell", "program": "dft", "known_error": "In 25 pure metals the vacancy's energy was 0.3 eV from the measured one on average and up to 1.1 eV off, and five vacancies other than O's in compounds with a gap were 0.2 to 1.1 eV too low; no alloy or metallic compound was checked, and of magnetic compounds only two oxides, whose O vacancies were 0.3 and 0.9 eV too high."}, "notes": ["It is in a supercell of 60 atoms that repeats every 11.5 Å.", "In the compound the chemical potential of Ca is at most its element's, and wherever it is lower, the vacancy costs less by as much.", "This functional tends to spread holes that may really be localised, with a distortion and a deep level, and no starting structure was made to localise one.", "Only the neutral defect was calculated, though in a crystal with a gap a charged one may cost less.", "An element's sites are numbered in the order in which the structure lists them.", "The remaining notes are on the crystal's structure and ground state.", "A measured crystal that otherwise matches it is reported with a distortion to a lower symmetry, which the calculated one lacks."], "caution": "Some of these results are doubtful; see the notes after them.", "structure": {"cell": {"a": 6.637, "b": 9.388, "c": 6.66}, "sites": [["Ca", "4e", 0, 0.25, 0.0368], ["Ca", "8g", 0.25, 0.5185, 0.25], ["Si", "4e", 0, 0.25, 0.5011], ["O", "4a", 0, 0, 0]], "relaxed_in": "r²SCAN", "starting_structure": "a calculated one from the Materials Project"}, "values": {"formation_energy_with_its_atom_put_in_its_element_eV": 1.43, "the_same_with_no_atom_moved_eV": 2.79, "element_as": "fcc Ca (space group Fm-3m)", "change_of_net_moment_muB": 0.0}, "ground_state": {"method": "r²SCAN", "program": "dft", "energy_above_hull_meV_per_atom": 0, "magnetic_order": "none"}, "notes_on_the_results": {"notes": ["Of the sites that DFT relaxed, the cheapest is Ca2.", "Relaxing moves the nearest atoms: 2 O by 0.07 Å outwards on average.", "The crystal's gap in r²SCAN is 0.30 eV, and the vacancy leaves 2.0 holes in the valence band or near it. Electrons or holes crowd the band of so small a cell, and an estimate of that, 0.70 eV, has been taken off the energy. Even so, the vacancy's energy can lie 0.5 eV from a lone one's.", "A learned potential (PET-OMat) gave DFT its first guesses, and found no other low minimum by pushing the atoms around this vacancy. From the undistorted crystal, DFT reached the same energy. Also relaxed: Ca1, 0.05 eV higher (its largest move is Ca's 0.39 Å).", "The remaining notes are on the crystal's structure and ground state.", "In r²SCAN, a gap as narrow as this crystal's is often half the real one, or less."]}, "run_times": {"this_property": ["The learned potential PET-OMat, relaxations of a supercell with a vacancy (59 atoms, 2 defect positions): 32 s on 16 vCPUs (AMD EPYC).", "r²SCAN relaxation in a fixed cell, 5 runs (8 k-points): from 49 s (59 atoms, 4 steps) to 4.4 min (59 atoms, 9 steps) on 16 vCPUs, summing to 13 min.", "r²SCAN single point, 13 runs: from 21 s (59 atoms, 8 k-points) to 2.4 min (59 atoms, 8 k-points, spin-polarised) on 16 vCPUs, summing to 15 min.", "r²SCAN single point, 2 runs (10 atoms): 4 s (48 k-points) and 7 s (192 k-points) on 4 vCPUs (AMD EPYC).", "Together these used 7.6 vCPU-hours.", "Its runs, timed or not, include those on the perfect crystal, but not any shared ones behind its element's energy."]}}